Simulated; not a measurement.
{"formula": "ZrMo5", "space_group": "C2/m", "property": "plasma frequency and Fermi velocity", "method": {"name": "r²SCAN", "program": "The DFT code and BoltzTraP2 26.3.1", "known_error": "In our tests on 28 metals, its plasma frequencies missed the measured ones by 13% in the median and were mostly too high, most of all in the magnets Fe and FeSn, at 1.7 and 2.6 times the measured."}, "notes": ["BoltzTraP2 interpolated the bands from 1527 irreducible k-points. The sums over the Fermi surface are at 300 K, without spin–orbit coupling. The plasma frequency is Drude's, unscreened. All electrons are taken to have one mean free path λ, which isn't calculated. Correlations that make electrons heavier are left out."], "values": {"plasma_frequency_eV": 6.4, "rms_fermi_velocity_1e5_m_per_s": 7.24, "resistivity_times_mean_free_path_1e-16_ohm_m2": 9.36, "lowest_plasma_frequency_eV": 5.58, "highest_plasma_frequency_eV": 6.87, "resistivity_times_mean_free_path_along_best_axis_1e-16_ohm_m2": 8.32, "resistivity_times_mean_free_path_along_worst_axis_1e-16_ohm_m2": 11.8}, "structure": {"cell": {"a": 10.174, "b": 3.195, "c": 6.418, "beta": 108.62}, "sites": [["Zr", "2a", 0, 0, 0], ["Mo", "2c", 0, 0, 0.5], ["Mo", "4i", 0.3273, 0, 0.6572], ["Mo", "4i", 0.33, 0, 0.1726]], "relaxed_in": "r²SCAN", "starting_structure": "a calculated one from the Alexandria database"}, "ground_state": {"method": "r²SCAN", "program": "dft", "energy_above_hull_meV_per_atom": 53, "magnetic_order": "none"}, "notes_on_the_results": {"notes": ["The plasma frequency is 6.87 eV at 8° from the normal to the ab plane, 6.67 along b and 5.58 at 8° from a, with a root mean square of 6.40. On their own k-mesh, these sums have 0.49 states per eV and atom at the Fermi level.", "The resistivity times λ is 8.32 × 10⁻¹⁶ Ω m² at 8° from the normal to the ab plane, 8.65 along b and 11.8 at 8° from a, with a harmonic mean of 9.36."]}, "run_times": {"this_property": ["r²SCAN single point with band energies (6 atoms, 480 k-points, bands at 221 k-points): 17 s on 4 vCPUs (AMD EPYC).", "r²SCAN single point with band energies, 4 runs (6 atoms, 480 k-points): from 12 s (bands at 320 k-points) to 17 s (bands at 1,527 k-points) on 16 vCPUs (AMD EPYC), summing to 54 s.", "BoltzTraP2, band interpolation and Boltzmann transport, 3 runs (6 atoms, 7 bands): from 9 s (614 irreducible k-points) to 16 s (1,527 irreducible k-points) on 4 vCPUs (Intel Xeon), summing to 35 s.", "Together these used 18 vCPU-minutes."]}}